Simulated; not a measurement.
{"series": "Ga on In in In₂O₃", "what_changes": "the dopant's concentration, and with it the shape of its ordered array", "about": "These values are gathered from the members' own records, and the series may have further members that aren't given here. A pair of members is compared in the methods that have both. The methods disagree on it if two put it in opposite orders, each by more than any stated margin, and it's otherwise too close to tell if one is within that margin. Signs are counted likewise. A percentage is null where the mean size is within the margin. Agreement between methods doesn't show that they're right.", "quantities": [{"quantity": "free electrons for each dopant, with holes negative", "methods_and_checks": ["Plane-wave PAW calculations in VASP 6.6.1 (our patched build) of ordered supercells with the undoped lattice, on r²SCAN's structures (with rVV10 in a layered host), with no spin–orbit coupling. Our own script unfolds their bands onto the host's."], "members": [{"member": "1.56% of the In sites (4.8×10²⁰ cm⁻³)", "note": "It takes the site In 8b, beside 6 O. Another site or form lies close, and the other methods might prefer it.", "r²SCAN": 0.0, "TASK": 0.0, "LAK": 0.0}, {"member": "3.12% of the In sites (9.5×10²⁰ cm⁻³)", "note": "It takes the site In 8b, beside 6 O. Another site or form lies close, and the other methods might prefer it.", "HSE06": 0.0, "r²SCAN": 0.0, "TASK": 0.0, "LAK": 0.0}, {"member": "6.25% of the In sites (1.9×10²¹ cm⁻³)", "note": "It takes the site In 8b, beside 6 O. Another site or form lies close, and the other methods might prefer it.", "HSE06": 0.0, "r²SCAN": 0.0, "TASK": 0.0, "LAK": 0.0}], "agreement": {"margin": 0.15, "all methods": {"on_each_member's_sign": {"agree": 0, "disagree": 0, "too_close_to_tell": 3}, "on_each_pair's_order": {"agree": 0, "disagree": 0, "too_close_to_tell": 3}}, "TASK against r²SCAN": {"on_each_member's_sign": {"agree": 0, "disagree": 0, "too_close_to_tell": 3}, "on_each_pair's_order": {"agree": 0, "disagree": 0, "too_close_to_tell": 3}, "mean_difference": 0.0, "mean_absolute_difference_as_percent_of_the_mean_size": null, "mean_absolute_difference_in_changes_between_members_as_percent_of_their_mean_size": null}, "LAK against r²SCAN": {"on_each_member's_sign": {"agree": 0, "disagree": 0, "too_close_to_tell": 3}, "on_each_pair's_order": {"agree": 0, "disagree": 0, "too_close_to_tell": 3}, "mean_difference": 0.0, "mean_absolute_difference_as_percent_of_the_mean_size": null, "mean_absolute_difference_in_changes_between_members_as_percent_of_their_mean_size": null}, "HSE06 against r²SCAN": {"on_each_member's_sign": {"agree": 0, "disagree": 0, "too_close_to_tell": 2}, "on_each_pair's_order": {"agree": 0, "disagree": 0, "too_close_to_tell": 1}, "mean_difference": 0.0, "mean_absolute_difference_as_percent_of_the_mean_size": null, "mean_absolute_difference_in_changes_between_members_as_percent_of_their_mean_size": null}}}, {"quantity": "the gap between the cell's own filled and empty bands, at the undoped lattice, in eV", "methods_and_checks": ["Plane-wave PAW calculations in VASP 6.6.1 (our patched build) of ordered supercells with the undoped lattice, on r²SCAN's structures (with rVV10 in a layered host), with no spin–orbit coupling. Our own script unfolds their bands onto the host's. It's over the k-points that were run, and counts the dopant's own bands. It's negative where they overlap, and isn't given where the carriers are clearly free or a band is partly filled. "], "members": [{"member": "1.56% of the In sites (4.8×10²⁰ cm⁻³)", "note": "It takes the site In 8b, beside 6 O. Another site or form lies close, and the other methods might prefer it.", "r²SCAN": 1.632, "TASK": 2.649, "LAK": 1.898}, {"member": "3.12% of the In sites (9.5×10²⁰ cm⁻³)", "note": "It takes the site In 8b, beside 6 O. Another site or form lies close, and the other methods might prefer it.", "HSE06": 2.555, "r²SCAN": 1.617, "TASK": 2.636, "LAK": 1.877}, {"member": "6.25% of the In sites (1.9×10²¹ cm⁻³)", "note": "It takes the site In 8b, beside 6 O. Another site or form lies close, and the other methods might prefer it.", "HSE06": 2.525, "r²SCAN": 1.586, "TASK": 2.598, "LAK": 1.842}], "agreement": {"margin": 0.01, "all methods": {"on_each_member's_sign": {"agree": 3, "disagree": 0}, "on_each_pair's_order": {"agree": 3, "disagree": 0}}, "TASK against r²SCAN": {"on_each_member's_sign": {"agree": 3, "disagree": 0}, "on_each_pair's_order": {"agree": 3, "disagree": 0}, "mean_difference": 1.02, "mean_absolute_difference_as_percent_of_the_mean_size": 63.0, "mean_absolute_difference_in_changes_between_members_as_percent_of_their_mean_size": 15.2}, "LAK against r²SCAN": {"on_each_member's_sign": {"agree": 3, "disagree": 0}, "on_each_pair's_order": {"agree": 3, "disagree": 0}, "mean_difference": 0.261, "mean_absolute_difference_as_percent_of_the_mean_size": 16.2, "mean_absolute_difference_in_changes_between_members_as_percent_of_their_mean_size": 21.7}, "HSE06 against r²SCAN": {"on_each_member's_sign": {"agree": 2, "disagree": 0}, "on_each_pair's_order": {"agree": 1, "disagree": 0}, "mean_difference": 0.939, "mean_absolute_difference_as_percent_of_the_mean_size": 58.6, "mean_absolute_difference_in_changes_between_members_as_percent_of_their_mean_size": 3.2}}}, {"quantity": "the change in the gap between the host's band edges, at the undoped lattice, in eV", "methods_and_checks": ["Plane-wave PAW calculations in VASP 6.6.1 (our patched build) of ordered supercells with the undoped lattice, on r²SCAN's structures (with rVV10 in a layered host), with no spin–orbit coupling. Our own script unfolds their bands onto the host's. None of these functionals has the carriers' dynamical screening, which narrows a real doped crystal's gap, and only the hybrid has part of their exchange. The gap's narrowing by carriers missed our check: for Si in β-Ga₂O₃ and Zn in GaAs, HSE06 gave only about 12% of that inferred from measurements, and the meta-GGAs about 5%. For 11 isovalent dopants in tetrahedral hosts and In₂O₃, HSE06's change of gap, with the lattice free, always had the measured sign, and a median error of 0.02 eV, or 18% (15 to 34% in the meta-GGAs). It missed our check on the differences between one host's dopants. The array's shape matters. For 147 dopants in two shapes of cell, scaled to one concentration, r²SCAN's change of gap differed by a median of 0.012 eV (28% of it), and for one in ten by over 0.04 eV, or more than its own size. The edges are the host's own, at 0.19 of the way from Γ to H and at Γ, and each is the mean of any states that the dopant splits, at one k-point of the cell. Its own states, a split-off one or another valley may lie further into the gap."], "members": [{"member": "1.56% of the In sites (4.8×10²⁰ cm⁻³)", "note": "It takes the site In 8b, beside 6 O. Another site or form lies close, and the other methods might prefer it.", "r²SCAN": -0.013, "TASK": -0.014, "LAK": -0.016}, {"member": "3.12% of the In sites (9.5×10²⁰ cm⁻³)", "note": "It takes the site In 8b, beside 6 O. Another site or form lies close, and the other methods might prefer it.", "HSE06": -0.028, "r²SCAN": -0.026, "TASK": -0.031, "LAK": -0.031}, {"member": "6.25% of the In sites (1.9×10²¹ cm⁻³)", "note": "It takes the site In 8b, beside 6 O. Another site or form lies close, and the other methods might prefer it.", "HSE06": -0.049, "r²SCAN": -0.045, "TASK": -0.05, "LAK": -0.056}], "agreement": {"margin": 0.01, "all methods": {"on_each_member's_sign": {"agree": 3, "disagree": 0}, "on_each_pair's_order": {"agree": 3, "disagree": 0}}, "TASK against r²SCAN": {"on_each_member's_sign": {"agree": 3, "disagree": 0}, "on_each_pair's_order": {"agree": 3, "disagree": 0}, "mean_difference": -0.00367, "mean_absolute_difference_as_percent_of_the_mean_size": 13.1, "mean_absolute_difference_in_changes_between_members_as_percent_of_their_mean_size": 12.5}, "LAK against r²SCAN": {"on_each_member's_sign": {"agree": 3, "disagree": 0}, "on_each_pair's_order": {"agree": 3, "disagree": 0}, "mean_difference": -0.00633, "mean_absolute_difference_as_percent_of_the_mean_size": 22.6, "mean_absolute_difference_in_changes_between_members_as_percent_of_their_mean_size": 25.0}, "HSE06 against r²SCAN": {"on_each_member's_sign": {"agree": 2, "disagree": 0}, "on_each_pair's_order": {"agree": 1, "disagree": 0}, "mean_difference": -0.003, "mean_absolute_difference_as_percent_of_the_mean_size": 8.5, "mean_absolute_difference_in_changes_between_members_as_percent_of_their_mean_size": 10.5}}}, {"quantity": "the change in the gap once the lattice is free, in eV", "methods_and_checks": ["Plane-wave PAW calculations in VASP 6.6.1 (our patched build) of ordered supercells with the undoped lattice, on r²SCAN's structures (with rVV10 in a layered host), with no spin–orbit coupling. Our own script unfolds their bands onto the host's. None of these functionals has the carriers' dynamical screening, which narrows a real doped crystal's gap, and only the hybrid has part of their exchange. The gap's narrowing by carriers missed our check: for Si in β-Ga₂O₃ and Zn in GaAs, HSE06 gave only about 12% of that inferred from measurements, and the meta-GGAs about 5%. For 11 isovalent dopants in tetrahedral hosts and In₂O₃, HSE06's change of gap, with the lattice free, always had the measured sign, and a median error of 0.02 eV, or 18% (15 to 34% in the meta-GGAs). It missed our check on the differences between one host's dopants. The array's shape matters. For 147 dopants in two shapes of cell, scaled to one concentration, r²SCAN's change of gap differed by a median of 0.012 eV (28% of it), and for one in ten by over 0.04 eV, or more than its own size. The edges are the host's own, at 0.19 of the way from Γ to H and at Γ, and each is the mean of any states that the dopant splits, at one k-point of the cell. Its own states, a split-off one or another valley may lie further into the gap. To that is added the undoped host's change of gap, in r²SCAN, under the strain that would free the doped cell."], "members": [{"member": "1.56% of the In sites (4.8×10²⁰ cm⁻³)", "note": "It takes the site In 8b, beside 6 O. Another site or form lies close, and the other methods might prefer it.", "r²SCAN": 0.01, "TASK": 0.009, "LAK": 0.007}, {"member": "3.12% of the In sites (9.5×10²⁰ cm⁻³)", "note": "It takes the site In 8b, beside 6 O. Another site or form lies close, and the other methods might prefer it.", "HSE06": 0.017, "r²SCAN": 0.019, "TASK": 0.014, "LAK": 0.014}, {"member": "6.25% of the In sites (1.9×10²¹ cm⁻³)", "note": "It takes the site In 8b, beside 6 O. Another site or form lies close, and the other methods might prefer it.", "HSE06": 0.041, "r²SCAN": 0.045, "TASK": 0.04, "LAK": 0.034}], "agreement": {"margin": 0.01, "all methods": {"on_each_member's_sign": {"agree": 2, "disagree": 0, "too_close_to_tell": 1}, "on_each_pair's_order": {"agree": 2, "disagree": 0, "too_close_to_tell": 1}}, "TASK against r²SCAN": {"on_each_member's_sign": {"agree": 2, "disagree": 0, "too_close_to_tell": 1}, "on_each_pair's_order": {"agree": 2, "disagree": 0, "too_close_to_tell": 1}, "mean_difference": -0.00367, "mean_absolute_difference_as_percent_of_the_mean_size": 14.9, "mean_absolute_difference_in_changes_between_members_as_percent_of_their_mean_size": 11.4}, "LAK against r²SCAN": {"on_each_member's_sign": {"agree": 2, "disagree": 0, "too_close_to_tell": 1}, "on_each_pair's_order": {"agree": 2, "disagree": 0, "too_close_to_tell": 1}, "mean_difference": -0.00633, "mean_absolute_difference_as_percent_of_the_mean_size": 25.7, "mean_absolute_difference_in_changes_between_members_as_percent_of_their_mean_size": 22.9}, "HSE06 against r²SCAN": {"on_each_member's_sign": {"agree": 2, "disagree": 0}, "on_each_pair's_order": {"agree": 1, "disagree": 0}, "mean_difference": -0.003, "mean_absolute_difference_as_percent_of_the_mean_size": 9.4, "mean_absolute_difference_in_changes_between_members_as_percent_of_their_mean_size": 7.7}}}, {"quantity": "the lattice's mean linear strain over the dopants' density, in Å³", "methods_and_checks": ["r²SCAN in VASP 6.6.1 (our patched build): the stress of an ordered supercell, relaxed at the undoped lattice, over the host's stiffness. Against measured lattices, for 17 dopants in Si, Ge, diamond, GaAs, GaSb and two oxides, the median error in the strain over the dopants' density was 0.25 Å³, or 9%, with every sign right, which passed our check. In those oxides, Nb's in SrTiO₃ was 1% too large, and Sn's in In₂O₃ 37% too small. It has no layered host."], "members": [{"member": "1.56% of the In sites (4.8×10²⁰ cm⁻³)", "note": "It takes the site In 8b, beside 6 O. Another site or form lies close, and the other methods might prefer it.", "r²SCAN": -2.79}, {"member": "3.12% of the In sites (9.5×10²⁰ cm⁻³)", "note": "It takes the site In 8b, beside 6 O. Another site or form lies close, and the other methods might prefer it.", "r²SCAN": -2.79}, {"member": "6.25% of the In sites (1.9×10²¹ cm⁻³)", "note": "It takes the site In 8b, beside 6 O. Another site or form lies close, and the other methods might prefer it.", "r²SCAN": -2.77}]}]}